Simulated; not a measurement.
{"formula": "KVO2(SeO4)·3H2O", "space_group": "P2_1", "property": "lattice thermal conductivity", "of": {"temperature_K": 300}, "method": {"name": "the phonons' Boltzmann equation with three-phonon, four-phonon and isotope scattering, and wave-like tunnelling between branches, on forces from r²SCAN", "program": "The DFT code, phono3py 4.13 and FourPhonon 1.3, with our own scripts for the force constants", "known_error": "In our tests near 300 K, some in PBEsol, crystals that were too anharmonic for this method or had imaginary modes came out at 0.3 to 4 times the measured value."}, "notes": ["The crystal is taken as perfectly ordered, and any mixing of its elements on one kind of site, as in a solid solution, would usually lower the conductivity, and greatly if their masses differ widely.", "An element's sites are numbered in the order in which the structure lists them.", "Wavevectors q are in the reciprocal axes of the conventional cell.", "The remaining notes are on the crystal's structure and ground state.", "In a chromate or an alkali metal's vanadate, the gap in r²SCAN can be too wide, as four were by 15 to 23% in our tests."], "caution": "Some of these results are doubtful; see the notes after them.", "values": {"conductivity_W_per_m_K": null}, "structure": {"cell": {"a": 6.36, "b": 9.784, "c": 6.654, "beta": 107.19}, "sites": [["K", "2a", 0.185, 0.0035, 0.1781], ["V", "2a", 0.1196, 0.3487, 0.3868], ["H", "2a", 0.0355, 0.1164, 0.6537], ["H", "2a", 0.1809, 0.6194, 0.2698], ["H", "2a", 0.2673, 0.5573, 0.6938], ["H", "2a", 0.3098, 0.4246, 0.8178], ["H", "2a", 0.3914, 0.6843, 0.0844], ["H", "2a", 0.4785, 0.206, 0.6853], ["Se", "2a", 0.42, 0.8535, 0.7329], ["O", "2a", 0.0451, 0.2967, 0.1462], ["O", "2a", 0.0574, 0.5613, 0.2831], ["O", "2a", 0.1687, 0.8765, 0.5642], ["O", "2a", 0.1893, 0.208, 0.5261], ["O", "2a", 0.2038, 0.4664, 0.6964], ["O", "2a", 0.374, 0.7159, 0.2167], ["O", "2a", 0.4255, 0.4084, 0.415], ["O", "2a", 0.4595, 0.692, 0.7906], ["O", "2a", 0.4589, 0.9501, 0.938]], "relaxed_in": "r²SCAN", "starting_structure": "a calculated one from the Materials Project"}, "ground_state": {"method": "r²SCAN", "program": "dft", "energy_above_hull_meV_per_atom": 3, "magnetic_order": "none"}, "notes_on_the_results": {"notes": ["The conductivity isn't settled, since the calculation gives its phonons a mean width of 20.5% of their frequencies, counting none as over 100%, which is too wide for the method, whose limit is 8%. That width may be the method's error, since the crystal has stiff bonds, with phonons up to 3689 cm⁻¹, and where such bonds swing, as in a molecular ion, this method can overstate four-phonon scattering. Without four-phonon scattering, whose calculated rates are unsure once they are so high, the mean width would be 5.0%. The fitted force constants give no imaginary phonon.", "The solution itself came to 1.29 W/(m K), as a mean over directions. That and the figures below may be far off, and count as no values. In our tests, crystals that were too anharmonic mostly came out at 0.4 to 0.9 times their measured conductivities, but CuI at 4 times. The force constants were fitted to the forces in 142 randomly displaced supercells, with Born charges found by perturbation theory with r²SCAN.", "By direction, the solution came to 1.60 W/(m K) along a, 0.90 along b and 1.36 along c.", "The heat capacity is 2.25 MJ/(m³ K). In displacements as large as classical thermal motion's, the cubic forces are 18% of the harmonic ones. The strongest bonds set that figure, which says little of a loosely held atom. Over all the modes, most of which carry little heat, the phonons' widths are on average 20.5% of their frequencies, and would be 5.0% without four-phonon scattering. Four-phonon collisions make 40% of the scattering of those that carry the heat.", "Half of the heat is carried by phonons below 50 cm⁻¹, and nine tenths below 140, in a spectrum that reaches 3689 and whose widest gap runs from 1674 to 3146. Half is carried by free paths of over 4.1 nm, in modes that hold 0.68% of the heat capacity. Half is carried by phonons that are faster than 2.2 km/s, and half by those that live longer than 1.5 ps. These medians follow whichever modes still carry the heat, so more scattering can raise them.", "By frequency, in steps of 25 cm⁻¹ from zero, the shares of the heat are 13, 42, 26, 2, 3, 4, 1, 1, 0 and 1%, with 4% above 250. By branch, counted from the lowest at each wavevector, the first 6 carry 24, 25, 13, 13, 7 and 1%, and the other 102 together 17%.", "These are the 8 modes with the largest shares of the heat on this mesh of 105 wavevectors, each with its number of equivalent wavevectors, its frequency, speed and lifetime, and their joint share: branch 3 at q = (1/7, 0, 0), ×2, 50 cm⁻¹, 6.0 km/s, 2.3 ps, 5.9%; branch 4 at q = (1/7, 1/3, 0), ×4, 58 cm⁻¹, 4.1 km/s, 1.5 ps, 5.0%; branch 1 at q = (1/7, 0, 0), ×2, 19 cm⁻¹, 2.6 km/s, 8.2 ps, 3.9%; branch 2 at q = (0, 0, 1/5), ×2, 25 cm⁻¹, 2.7 km/s, 5.1 ps, 3.9%; branch 2 at q = (1/7, 0, 0), ×2, 22 cm⁻¹, 2.8 km/s, 6.6 ps, 3.8%; branch 4 at q = (1/7, 0, −1/5), ×2, 58 cm⁻¹, 5.3 km/s, 1.3 ps, 3.7%; branch 1 at q = (0, 0, 1/5), ×2, 24 cm⁻¹, 2.2 km/s, 5.8 ps, 3.0%; branch 1 at q = (1/7, 1/3, 0), ×4, 31 cm⁻¹, 2.2 km/s, 2.9 ps, 2.9%. The modes nearest Γ also stand for the longer waves that the mesh misses, so their shares, and those of the lowest frequencies, depend on the mesh. The four-phonon rates are sampled at random, so the lifetime and share of a mode that is scattered mostly that way can be far off.", "It would be 25% higher without four-phonon scattering, the same with one isotope of each element, and the same by relaxation times, which treat every collision as resisting the flow. Tunnelling between modes gives 72% of it, or 0.93 W/(m K), which is left out of the shares of the heat above. Our own correction for the longest sound waves, which phono3py's mesh samples poorly, gives 6% of the conductivity. In grains of 100 nm, whose walls scatter every phonon, it is 1.26 W/(m K), or 98% as much. That includes 0.93 W/(m K) of tunnelling, which was calculated again with the walls' scattering added to the modes' widths. Of the heat in those grains, tunnelling aside, half is carried below 50 cm⁻¹ and nine tenths below 141, and the lowest three branches carry 61%. With tunnelling, the conductivity within such a grain is 1.56 W/(m K) along a, 0.89 along b and 1.33 along c. Tunnelling isn't calculated again for the mean values without four-phonon scattering and with one isotope of each element, but is held at 0.93 W/(m K).", "By the fitted force constants, the lowest optical mode at Γ is 48 cm⁻¹, with 47% of its kinetic energy on O (11% on O9), 26% on Se and 18% on V; and the lowest mode of the waves that double the cell, at q = (0, 1/2, 0), is 33 cm⁻¹, with 45% of its kinetic energy on O, 24% on Se, 17% on V and 12% on K. Under 40 cm⁻¹ the fit can be off by tens of cm⁻¹, and can hide a weak instability. A mode can be low because its atoms are heavy, so these shares needn't show which atom is held most loosely.", "At 300 K its phonons are strongly damped. Heat then also shifts their frequencies, which is left out, and can change the value by a third or more. The widths and the four-phonon share may be too high, and the conductivity too low, since the crystal has stiff bonds, with phonons up to 3689 cm⁻¹, and where such bonds swing, as in a molecular ion, this method can overstate four-phonon scattering. Hydrogen's zero-point motion is large, and its effect on the force constants is left out. In our test, r²SCAN gave LiH 1.5 times its measured conductivity, and NaH 3 times a pressed pellet's.", "A separate calculation of its harmonic spectrum, by frozen waves, found no imaginary mode at its own wavevectors."]}, "run_times": {"this_property": ["Drawing of randomly displaced supercells: 10 s on 4 vCPUs (AMD EPYC).", "r²SCAN single point, 146 runs: from 5 s (108 atoms, 2 k-points) to 48 s (180 atoms, 2 k-points) on 16 vCPUs, summing to 40 min.", "r²SCAN DFPT permittivity and Born charges with their ground state (36 atoms, 24 k-points, further k-points of its own for the field's response): 42 s on 16 vCPUs (Intel Xeon).", "phono3py and FourPhonon, phonon Boltzmann transport with three-phonon scattering and randomly sampled four-phonon processes, after a fit of force constants to given forces (36 atoms, 105 three-phonon q-points): 35 min on 32 vCPUs (Intel Xeon).", "Together these used 29 vCPU-hours."]}}